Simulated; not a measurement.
{"formula": "HoN", "space_group": "Fm-3m", "property": "relaxed structure and ground state", "method": {"name": "MS2", "program": "VASP 6.6.1", "in_general": "The crystal is relaxed with density functional theory in VASP, a plane-wave PAW code, using MS2, a meta-GGA functional, with spin. DFT starts from a learned potential's guess (PET-MAD or PET-OMat) where that lies near the starting structure, and from the starting structure too where the guess goes far. A few collinear magnetic orders are tried wherever a moment survives, and the relaxation keeps the starting symmetry unless such an order lowers it. All this is at 0 K, for perfectly ordered crystals, without zero-point energy, spin–orbit coupling, a Hubbard U or long-range dispersion forces. VASP gives the energies, forces and stresses, and our own optimiser moves the atoms and the cell, with the stress corrected for the finite cutoff. In our tests, runs on one structure settled in states up to 0.17 eV per atom apart, and volumes were up to 8% too small.", "caveats": ["Holding 4f in the core can leave false steps in formation energy against La and Lu, which keep it in the valence. We haven't measured them in MS2. A frozen 4f shell overstates the lanthanides' contraction. In our r²SCAN tests against measured cells, insulators' volumes were typically 2% too large with Pr or Nd and 1 to 2% too small with Dy to Tm, against 0.5% too large with Y, La or Lu.", "Our PAW files hold the 4f electrons of Ho in the core, as those of a trivalent ion, so its 4f moments and levels are left out unless a method treats that shell by name."]}, "notes": ["Ho is calculated as trivalent, with its 4f electrons held in the core, so their moment and levels are left out.", "Holding 4f in the core can leave false steps in formation energy against La and Lu, which keep it in the valence. We haven't measured them in MS2. A frozen 4f shell overstates the lanthanides' contraction. In our r²SCAN tests against measured cells, insulators' volumes were typically 2% too large with Pr or Nd and 1 to 2% too small with Dy to Tm, against 0.5% too large with Y, La or Lu."], "structure": {"cell": {"a": 4.827}, "sites": [["Ho", "4a", 0, 0, 0], ["N", "4b", 0.5, 0.5, 0.5]], "relaxed_in": "MS2", "starting_structure": "a measured one from the Crystallography Open Database", "before_relaxation": {"space_group": "Fm-3m", "cell": {"a": 4.87}, "sites": [["Ho", "4a", 0, 0, 0], ["N", "4b", 0.5, 0.5, 0.5]]}}, "values": {"volume_Å3_per_atom": 14.06, "density_g_per_cm3": 10.56, "formation_energy_eV_per_atom": -1.803, "band_gap_eV": 0.08, "least_direct_gap_eV": 0.46, "magnetic_order_without_4f_moments": "none"}, "measured": ["Measured at an unlisted temperature: a = 4.870 Å (Child et al., Physical Review 131, 922, 1963; COD 1537714). The relaxed volume is 2.6% smaller."], "notes_on_the_results": {"notes": ["Relaxed HoN: space group Fm-3m, 2 atoms in the primitive cell, 14.06 Å³ per atom, 10.56 g/cm³", "Neighbours: Ho has 6 N at 2.41 Å and 12 Ho at 3.41 Å [HoN₆ octahedron]. N has 6 Ho at 2.41 Å.", "Formation energy: −1.803 eV per atom, from hcp Ho (space group P6_3/mmc) and N₂ molecules.", "Magnetism: no moments. No lower state came from starting with parallel spins. Ho's 4f moment is left out, since its 4f electrons are held in the core.", "Band gap (MS2): 0.08 eV, indirect, from Γ to X. The least direct gap is 0.46 eV, at X."]}, "run_times": {"this_calculation": ["VASP, MS2 single point, 3 runs (2 atoms, light settings): from 12 s (6×6×6 k-mesh, spin-polarised) to 29 s (11×11×11 k-mesh, spin-polarised) on 4 vCPUs (AMD EPYC), summing to 54 s.", "The learned potential PET-OMat, finite-difference Hessian to precondition DFT's relaxation, 2 runs (2 atoms): 7 to 10 s each on 4 vCPUs (AMD EPYC).", "VASP, MS2 relaxation, 2 runs (2 atoms, 3 steps): 38 s (12×12×12 k-mesh) and 61 s (16×16×16 k-mesh) on 4 vCPUs (AMD EPYC).", "VASP, MS2 single point with band energies (2 atoms, 12×12×12 k-mesh, bands at 145 k-points): 42 s on 4 vCPUs (Intel Xeon).", "Together these used 14 vCPU-minutes."]}}